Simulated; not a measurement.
{"formula": "RbBa2Os3O12", "space_group": "R-3m", "property": "Mössbauer parameters", "of": {"nucleus": "189Os"}, "method": {"name": "r²SCAN", "program": "dft", "known_error": "These runs use the DFT code's usual PAW data, as the ground state did."}, "notes": ["The parameters are for atoms at rest. Velocities are for the γ ray of 36.2 keV. The coupling is eQVzz, for the ground level's tabulated quadrupole moment Q of +860 mb (Stone, IAEA, INDC(NDS)-0833, 2021).", "The hyperfine field rests on the calculated magnetic order, leaves out its orbital and dipolar parts, which can be as large, and isn't given as a value. It has hardly been tested at this nucleus, and may be several times off.", "The isomer shift is against a source of ¹⁸⁹Ir, from the density at the nucleus by a straight line that is fitted to the measured shifts of 5 sites. So few sites, none of them in an alloy, make the known error itself unsure, and three of them are complex ions, which we calculated in salts of our own choice. We haven't compared this nucleus's calculated couplings with measured ones.", "Spin–orbit coupling is left out, which can move the gradients at and beside Os. In our tests it moved some heavy elements' by next to nothing, and Bi's in Bi₂Se₃ by over half.", "The gradients are those of the magnetic state, whose order, uneven filling of the orbitals or slight distortion can give a site a gradient or an asymmetry that the structure's symmetry forbids.", "The remaining notes are on the crystal's structure and ground state.", "Without a U, r²SCAN can turn an insulating oxide or halide with moments into a metal.", "r²SCAN can give a metal moments that are too large, or that the real one lacks, and can choose the wrong order."], "caution": "The crystal's structure or ground state is in some doubt; see the notes after the results.", "values": {"sites": {"Os": {"isomer_shift_mm_per_s": -1.13, "quadrupole_coupling_mm_per_s": -12.53, "Vzz_1e21_V_per_m2": -17.6, "asymmetry": 0.03, "Vzz_axis": "at 15° to its shortest bond (to O)", "contact_hyperfine_field_T": null}}}, "structure": {"cell": {"a": 7.26, "c": 17.006}, "sites": [["Rb", "3a", 0, 0, 0], ["Ba", "6c", 0, 0, 0.3938], ["Os", "9d", 0.5, 0, 0.5], ["O", "18h", 0.1271, 0.8729, 0.733], ["O", "18h", 0.1361, 0.8639, 0.1437]], "relaxed_in": "r²SCAN", "starting_structure": "a calculated one from the Alexandria database"}, "ground_state": {"method": "r²SCAN", "program": "dft", "energy_above_hull_meV_per_atom": 28, "magnetic_order": "ferromagnetic", "kind_of_order_is_decided_in_this_method": false}, "notes_on_the_results": {"notes": ["At Os the calculation gives a contact hyperfine field of −2.1 T, counted as positive along the crystal's net spin moment.", "By Löwdin's projections in the DFT code, Os's d orbitals hold 5.61 electrons, and dxy + dx²−y² − (dxz + dyz)/2 − dz² is +0.59, with z along the axis of Vzz. These counts move charge from anions to cations, so they compare only between sites with like neighbours, and to about 0.03 electron. A positive imbalance makes Vzz more positive, but uneven p orbitals, which aren't counted, often outweigh it.", "The remaining notes are on the crystal's structure and ground state.", "The magnetic order is undecided, since a rougher run with opposed spins, which are slight within the atomic spheres, ended near or below parallel spins and wasn't followed up."]}, "run_times": {"this_property": ["r²SCAN single point with electric field gradients (18 atoms, 9×9×9 k-mesh, spin-polarised): 70 s on 16 vCPUs (Intel Xeon).", "r²SCAN single point with electric field gradients on a coarser k-mesh as a check (18 atoms, 7×7×7 k-mesh, spin-polarised): 86 s on 4 vCPUs (Intel Xeon).", "r²SCAN single point (18 atoms, 7×7×7 k-mesh, spin-polarised): 51 s on 16 vCPUs (Intel Xeon).", "Together these used 38 vCPU-minutes."]}}